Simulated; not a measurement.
{"formula": "ScInSe2", "space_group": "R3m", "property": "point defect", "of": {"defect": "Zr on Sc's site"}, "method": {"name": "HSE06 supercell at one k-point, with the atoms held where r²SCAN+rVV10 left them after a search in PBEsol, and corrected for its size", "program": "VASP 6.6.1, with our DFT code for the band gap and the permittivities, and pydefect 0.10.1 for the correction", "known_error": "Twenty donors' levels were 0.13 eV from measured ones on average, but the eight deeper than 0.1 eV were 0.3 off and the worst 1.2; those tests had no host whose gap r²SCAN closes."}, "notes": ["VASP then ran HSE06 on four of the defect's structures and on the perfect cell, with the atoms held. Those are the states that were stable in r²SCAN or might become so, with any other spin that lay lowest in PBEsol but that neither of the two could hold, and the hybrid hasn't tested any other charge. The valence-band top is the perfect cell's highest level, moved by r²SCAN's step from its k-point to the true top, and the gap of 0.4 eV is HSE06's by our DFT code.", "Only the nearest neighbours are listed, so longer bonds may be left out.", "A shallow level's depth isn't the hybrid's own, since the model takes its mass and permittivity from the study in r²SCAN."], "caution": "Some of these results are doubtful; see the notes after them.", "structure": {"cell": {"a": 3.869, "c": 23.192}, "sites": [["Sc", "3a", 0, 0, 0], ["In", "3a", 0, 0, 0.168], ["Se", "3a", 0, 0, 0.3999], ["Se", "3a", 0, 0, 0.6007]], "relaxed_in": "r²SCAN+rVV10", "starting_structure": "a calculated one from the Alexandria database"}, "values": {"host_band_gap_eV": 0.4, "stable_charges": [1, 0], "transition_levels": [{"charges": "+1/0", "above_valence_band_eV": 0.4, "below_conduction_band_eV": 0.0, "kind": "shallow donor"}]}, "ground_state": {"method": "r²SCAN+rVV10", "program": "our DFT code", "energy_above_hull_meV_per_atom": 46, "magnetic_order": "none"}, "notes_on_the_results": {"notes": ["Charges from +1 to −1 were calculated, in a supercell of 48 atoms whose images lie 11.2 Å apart. There, at one mean-value k-point, away from Γ, VASP relaxed ten defect structures with PBEsol, and then, with r²SCAN+rVV10, the best at each charge that the defect held. A relaxation stops, often at its first step in the second functional, once it is predicted to gain under 4 meV more in the first or 8 meV in the second, and that gain is counted. One that runs out of steps may have up to 50 meV left. The size correction (after Kumagai and Oba) uses a static permittivity of 31 to 83 by axis. That permittivity may not be converged.", "As the Fermi level rises through the gap, the defect's charge goes from +1 to 0. (+1/0) is shallow: no deeper state of its electron was found, and a hydrogen-like model with a calculated band mass of 0.38 free-electron masses binds it by under 0.01 eV. No negative state was found to be stable in the gap (though the crossing (+1/−1) lies only 0.12 eV inside the conduction band).", "Counting from the valence-band top, the study from r²SCAN+rVV10's energies, in the same gap, has (+1/0) shallow, under 0.01 eV from the conduction-band bottom by a hydrogen-like model.", "At a charge of +1, it has 6 Se at 2.69 to 2.72 Å, where Sc had 6 Se at 2.71 Å.", "Where Zr has a partly filled d or f shell, its levels are less sure, since its structures and spins come from semilocal functionals, and a hybrid too can misplace such a shell. At a charge of −1 the extra electrons spread widely from each of the search's usual starting structures that settled in PBEsol, whose conduction band lies too low. So four distorted starting structures were relaxed again at a k-point where that band lies 0.22 eV higher. None gave a settled structure with those electrons localised in the gap. A DX centre isn't ruled out.", "The remaining notes are on the crystal's structure and ground state.", "Another structure of this formula, one built by analogy with a form of TlScSe₂, in space group R-3m, lies 10 meV per atom below the crystal.", "In r²SCAN+rVV10, a gap as narrow as this crystal's is often half the real one, or less."]}, "run_times": {"this_property": ["Our DFT code, r²SCAN single point, 3 runs (4 atoms): from 7 s (100 k-points) to 36 s (2,646 k-points) on 4 vCPUs (AMD EPYC), summing to 52 s.", "Our DFT code, r²SCAN single point with band energies, 3 runs (4 atoms, 256 k-points): from 11 s (bands at 19 k-points) to 20 s (bands at 151 k-points) on 4 vCPUs (AMD EPYC), summing to 43 s.", "Our DFT code, HSE06 single point with band energies (4 atoms, 196 k-points, bands at 2 k-points): 53 s on 16 vCPUs (AMD EPYC).", "Our DFT code, r²SCAN single point with band energies (4 atoms, 256 k-points, bands at 4 k-points): 7 s on 4 vCPUs (AMD EPYC).", "Our DFT code, r²SCAN DFPT Γ-point phonons, permittivity and Born charges with their ground state (4 atoms, 256 k-points, 500-point k-mesh for the density and further k-points of its own for the field's response): 35 s on 16 vCPUs (AMD EPYC).", "Our DFT code, r²SCAN DFPT Γ-point phonons with their ground state (4 atoms, 1,323 k-points): 27 s on 16 vCPUs (AMD EPYC).", "pydefect, finite-size charge corrections, 12 runs: 2 to 3 s each on 4 vCPUs, summing to 26 s.", "Its runs, timed or not, include those on the perfect crystal, and the semilocal search for the defect's structures."]}}